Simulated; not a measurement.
{"formula": "Na2PtO3", "space_group": "C2/c", "property": "phonon spectrum", "method": {"name": "harmonic phonons by finite displacements in r²SCAN", "program": "The DFT code for the forces and phonopy 4.13 for the interpolation, with our own scripts for the force constants and sums", "known_error": "In our tests of r²SCAN on insulators without moments, the highest optical frequency at Γ, without any longitudinal shift, was typically 1.3% from the measured one (91 crystals) and the entropy at 298 K 1.2% (62), with nine in ten within about 6 and 4%, but one soft polar mode was 30% too low."}, "notes": ["The force constants are from frozen waves at 6 distinct wavevectors, on a superlattice that is at least 10 Å across.", "The LO–TO splitting is from Born charges and ε∞ found by perturbation theory with r²SCAN.", "The optical frequencies at Γ are without the shift of the longitudinal modes.", "The sums over the modes are given whether or not the crystal survives to each temperature, and leave out anharmonicity and thermal expansion.", "An instability between the calculated wavevectors could be missed, as could a weak one to a uniform strain.", "The Debye temperature is that of a Debye spectrum with the same mean frequency, and can lie far from the usual one, which rests on the sound waves.", "The dispersion's lines are in the reciprocal axes of the conventional cell, and run from Γ up to the wave that doubles the primitive cell. A point with * is interpolated, which is least sure for the lowest branches, and can make a real mode imaginary. At ζ = 0 the longitudinal modes have their shift for that direction.", "Wavevectors q are in the reciprocal axes of the conventional cell. After ≡ comes the shortest equivalent one.", "The values leave out spin–orbit coupling.", "The remaining notes are on the crystal's structure and ground state.", "A real form can lie above another if it is made at high pressure or temperature. DFT can also misrank two forms, as r²SCAN puts rutile above anatase, and hcp Co above bcc.", "In our tests on compounds of Rh, Ir, Pd, Pt or Au with oxygen or a halogen, the gap in r²SCAN was typically 30 to 50% narrower than HSE06's, which may itself be too wide."], "structure": {"cell": {"a": 5.432, "b": 9.411, "c": 10.655, "beta": 99.92}, "sites": [["Na", "4c", 0.25, 0.25, 0], ["Na", "4e", 0, 0.5848, 0.25], ["Na", "8f", 0.239, 0.4202, 0.4999], ["Pt", "4e", 0, 0.2506, 0.25], ["Pt", "4e", 0, 0.9176, 0.25], ["O", "8f", 0.1037, 0.0843, 0.1454], ["O", "8f", 0.1451, 0.2354, 0.6453], ["O", "8f", 0.1449, 0.4043, 0.1455]], "relaxed_in": "r²SCAN", "starting_structure": "a measured one from the Crystallography Open Database"}, "values": {"has_imaginary_modes": false, "highest_frequency_cm-1": 606, "optical_frequencies_at_gamma_cm-1": [62, 62, 100, 132, 136, 155, 160, 165, 168, 171, 184, 186, 209, 210, 212, 214, 221, 224, 225, 231, 231, 233, 235, 242, 247, 247, 250, 259, 274, 275, 278, 288, 290, 386, 386, 389, 392, 392, 408, 427, 429, 431, 432, 432, 450, 451, 460, 495, 495, 496, 496, 501, 502, 502, 504, 520, 521, 522, 522, 529, 530, 531, 532, 533, 534, 535, 580, 581, 589], "highest_longitudinal_frequency_at_gamma_cm-1": 606, "frequencies_at_zone_boundary_cm-1": {"q = (0, 0, 1/2)": [41, 41, 42, 42, 69, 69, 136, 136, 158, 158, 169, 169, 185, 185, 200, 200, 210, 210, 215, 215, 224, 224, 232, 232, 234, 234, 244, 244, 251, 251, 276, 276, 278, 278, 293, 293, 387, 387, 390, 390, 398, 398, 429, 429, 431, 431, 448, 448, 450, 450, 495, 495, 496, 496, 502, 502, 504, 504, 520, 520, 523, 523, 530, 530, 532, 532, 535, 535, 580, 580, 592, 592], "q = (1/2, 1/2, 0)": [85, 92, 110, 114, 116, 122, 144, 148, 152, 158, 158, 162, 166, 168, 171, 171, 172, 180, 189, 196, 200, 200, 210, 218, 226, 230, 239, 245, 257, 258, 268, 271, 272, 290, 300, 304, 380, 382, 385, 390, 404, 406, 435, 436, 444, 445, 449, 451, 470, 472, 486, 487, 492, 496, 500, 510, 513, 513, 518, 519, 522, 527, 528, 530, 537, 543, 544, 548, 558, 565, 568, 568], "q = (1, 0, 0) ≡ (0, 1, 0)": [87, 92, 111, 114, 117, 120, 143, 145, 157, 158, 158, 162, 164, 169, 173, 177, 179, 180, 188, 193, 198, 201, 206, 207, 228, 239, 243, 244, 254, 255, 264, 270, 276, 288, 297, 311, 375, 382, 387, 392, 402, 415, 433, 435, 443, 445, 447, 451, 469, 471, 487, 487, 492, 495, 503, 507, 514, 517, 519, 520, 521, 524, 527, 532, 537, 543, 545, 547, 560, 562, 567, 568], "q = (1/2, 1/2, 1/2)": [87, 90, 112, 113, 117, 121, 144, 148, 152, 158, 160, 162, 163, 166, 168, 172, 180, 181, 185, 197, 199, 207, 209, 219, 224, 226, 241, 243, 258, 264, 266, 274, 283, 283, 288, 309, 375, 383, 387, 392, 402, 410, 435, 436, 439, 446, 448, 454, 471, 472, 485, 486, 492, 496, 501, 507, 511, 519, 521, 521, 522, 525, 525, 531, 539, 541, 545, 549, 559, 563, 566, 568], "q = (1, 0, 1/2) ≡ (0, 1, 1/2)": [90, 90, 112, 112, 117, 117, 144, 144, 159, 159, 161, 161, 166, 166, 172, 172, 184, 184, 190, 190, 200, 200, 210, 210, 225, 225, 244, 244, 256, 256, 270, 270, 283, 283, 302, 302, 380, 380, 390, 390, 405, 405, 435, 435, 445, 445, 448, 448, 471, 471, 488, 488, 494, 494, 503, 503, 512, 512, 520, 520, 524, 524, 531, 531, 541, 541, 547, 547, 560, 560, 566, 566]}, "dispersion_cm-1": {"(ζ, 0, 0)": {"ζ = 0": [0, 0, 0, 62, 62, 100, 133, 136, 155, 164, 168, 168, 177, 184, 186, 209, 210, 212, 216, 221, 224, 225, 231, 231, 233, 235, 242, 247, 247, 250, 259, 274, 277, 278, 288, 292, 386, 386, 389, 391, 392, 408, 427, 429, 431, 432, 433, 450, 451, 460, 495, 495, 496, 501, 502, 502, 504, 520, 521, 522, 522, 526, 529, 530, 531, 533, 534, 535, 580, 581, 589, 606], "ζ = 1/2*": [89, 90, 101, 103, 131, 134, 138, 142, 143, 145, 154, 158, 165, 166, 170, 174, 183, 186, 193, 200, 203, 204, 215, 219, 231, 232, 242, 245, 247, 254, 263, 281, 284, 287, 292, 296, 382, 383, 395, 395, 401, 408, 433, 438, 439, 441, 447, 449, 472, 474, 486, 489, 492, 493, 497, 499, 505, 510, 511, 516, 526, 528, 533, 534, 539, 542, 548, 556, 556, 560, 573, 575], "ζ = 1": [87, 92, 111, 114, 117, 120, 143, 145, 157, 158, 158, 162, 164, 169, 173, 177, 179, 180, 188, 193, 198, 201, 206, 207, 228, 239, 243, 244, 254, 255, 264, 270, 276, 288, 297, 311, 375, 382, 387, 392, 402, 415, 433, 435, 443, 445, 447, 451, 469, 471, 487, 487, 492, 495, 503, 507, 514, 517, 519, 520, 521, 524, 527, 532, 537, 543, 545, 547, 560, 562, 567, 568]}, "(0, ζ, 0)": {"ζ = 0": [0, 0, 0, 62, 62, 100, 132, 142, 160, 164, 165, 168, 171, 184, 186, 209, 210, 214, 214, 221, 224, 225, 231, 231, 234, 235, 242, 247, 247, 250, 259, 274, 275, 278, 290, 291, 386, 386, 389, 392, 392, 408, 427, 429, 431, 432, 433, 450, 451, 460, 495, 496, 496, 501, 501, 502, 504, 520, 521, 522, 522, 527, 529, 531, 532, 533, 533, 535, 580, 581, 589, 604], "ζ = 1/2*": [44, 61, 80, 94, 97, 102, 146, 147, 149, 153, 162, 165, 169, 178, 180, 187, 194, 197, 202, 205, 214, 215, 221, 229, 230, 233, 239, 244, 248, 256, 261, 273, 279, 284, 291, 308, 376, 381, 385, 390, 401, 411, 428, 433, 439, 444, 444, 451, 456, 462, 491, 496, 496, 499, 499, 506, 514, 515, 516, 521, 524, 526, 527, 530, 530, 536, 543, 545, 570, 571, 577, 593], "ζ = 1": [87, 92, 111, 114, 117, 120, 143, 145, 157, 158, 158, 162, 164, 169, 173, 177, 179, 180, 188, 193, 198, 201, 206, 207, 228, 239, 243, 244, 254, 255, 264, 270, 276, 288, 297, 311, 375, 382, 387, 392, 402, 415, 433, 435, 443, 445, 447, 451, 469, 471, 487, 487, 492, 495, 503, 507, 514, 517, 519, 520, 521, 524, 527, 532, 537, 543, 545, 547, 560, 562, 567, 568]}, "(0, 0, ζ)": {"ζ = 0": [0, 0, 0, 62, 62, 100, 133, 136, 155, 160, 168, 171, 184, 186, 194, 209, 210, 212, 214, 221, 224, 225, 231, 231, 233, 235, 242, 247, 248, 250, 259, 274, 278, 278, 288, 313, 386, 386, 390, 391, 392, 408, 427, 429, 431, 432, 432, 450, 451, 460, 495, 495, 496, 496, 501, 502, 502, 504, 520, 521, 522, 522, 530, 531, 532, 533, 534, 535, 580, 581, 589, 595], "ζ = 1/4*": [22, 22, 36, 56, 56, 92, 134, 136, 156, 160, 168, 171, 184, 186, 196, 207, 210, 211, 214, 217, 224, 225, 231, 231, 233, 234, 243, 246, 250, 250, 268, 275, 277, 278, 287, 307, 386, 387, 390, 391, 393, 404, 428, 429, 431, 431, 438, 449, 450, 457, 495, 495, 496, 496, 501, 502, 503, 504, 519, 521, 522, 523, 530, 531, 531, 533, 535, 535, 580, 581, 590, 594], "ζ = 1/2": [41, 41, 42, 42, 69, 69, 136, 136, 158, 158, 169, 169, 185, 185, 200, 200, 210, 210, 215, 215, 224, 224, 232, 232, 234, 234, 244, 244, 251, 251, 276, 276, 278, 278, 293, 293, 387, 387, 390, 390, 398, 398, 429, 429, 431, 431, 448, 448, 450, 450, 495, 495, 496, 496, 502, 502, 504, 504, 520, 520, 523, 523, 530, 530, 532, 532, 535, 535, 580, 580, 592, 592]}}, "density_of_states": {"bin_width_cm-1": 40, "percent_of_modes": [0, 2, 4, 8, 11, 10, 8, 5, 0, 6, 6, 7, 13, 13, 5, 0]}, "mean_frequency_cm-1": 340, "mean_frequency_by_element_cm-1": {"Na": 234, "Pt": 191, "O": 460}, "debye_temperature_of_the_mean_frequency_K": 652, "widest_gap_cm-1": 61, "branch_groups": [{"branches": 36, "range_cm-1": [0, 313], "kinetic_energy_percent": {"Na": 61, "Pt": 29}}, {"branches": 6, "range_cm-1": [374, 415], "kinetic_energy_percent": {"O": 84, "Na": 14}}, {"branches": 30, "range_cm-1": [427, 606], "kinetic_energy_percent": {"O": 91}}], "zero_point_energy_meV_per_atom": 63.2, "vibrational_free_energy_meV_per_atom": {"50 K": 63, "100 K": 62, "200 K": 53, "298 K": 37, "600 K": -48, "1000 K": -218}, "vibrational_entropy_J_per_K_mol_atoms": {"50 K": 1.0, "100 K": 4.2, "200 K": 12.1, "298 K": 19.1, "600 K": 34.4, "1000 K": 46.6}, "isochoric_heat_capacity_J_per_K_mol_atoms": {"50 K": 2.4, "100 K": 7.5, "200 K": 15.5, "298 K": 19.6, "600 K": 23.4, "1000 K": 24.4}, "isochoric_specific_heat_at_298_K_J_per_g_K": 0.406, "mean_on_site_force_constant_N_per_m": {"Na": 83, "Pt": 604, "O": 210}, "rms_displacement_along_one_axis_at_298_K_Å": {"Na": 0.095, "Pt": 0.056, "O": 0.074}, "rms_displacement_along_one_axis_at_0_K_Å": {"Na": 0.059, "Pt": 0.025, "O": 0.052}, "rms_displacement_by_axis_at_298_K_Å": {"Na": {"a": 0.094, "b": 0.096, "c": 0.095}, "Pt": {"a": 0.053, "b": 0.053, "c": 0.06}, "O": {"a": 0.073, "b": 0.074, "c": 0.075}}}, "ground_state": {"method": "r²SCAN", "program": "dft", "energy_above_hull_meV_per_atom": 6, "magnetic_order": "none"}, "notes_on_the_results": {"notes": ["The zone's boundary is listed only where a wave doubles the cell. The softest mode there has 72% of its kinetic energy on Pt, 16% on O and 12% on Na.", "The remaining notes are on the crystal's structure and ground state.", "The crystal lies 6 meV per atom above another structure of this formula, a measured one (COD 1539411) in space group Fddd."]}, "run_times": {"this_property": ["r²SCAN single point, 175 runs: from 6 s (24 atoms, 96 k-points) to 2.2 min (48 atoms, 48 k-points) on 16 vCPUs, summing to 71 min.", "r²SCAN DFPT permittivity and Born charges with their ground state (24 atoms, 60 k-points, further k-points of its own for the field's response): 17 s on 16 vCPUs (AMD EPYC).", "phonopy, phonon spectrum and thermal properties from given force constants (24 atoms): 46 s on 4 vCPUs (Intel Xeon).", "phonopy, phonon density of states from given force constants (24 atoms): 19 s on 4 vCPUs (Intel Xeon).", "phonopy, phonon dispersion from given force constants (24 atoms): 2 s on 4 vCPUs (Intel Xeon).", "Together these used 19 vCPU-hours."]}}